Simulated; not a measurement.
{"formula": "MgAlCrS4", "space_group": "Imma", "property": "effective masses", "method": {"name": "r²SCAN without spin–orbit coupling or phonons, as the bare bands' conductivity masses, averaged over each edge's carriers at 300 K", "program": "The DFT code and BoltzTraP2 26.3.1", "known_error": "We have no test on magnets, whose masses depend strongly on the functional."}, "notes": ["A carrier's mass is the harmonic mean over directions.", "The distance to the next band is the least at one k-point, among the states within 0.1 eV of the edge.", "The moments are held in their order, which a real crystal may have lost at 300 K. Another order, even of nearly the same energy, can halve or double a heavy mass.", "The remaining notes are on the crystal's structure and ground state.", "r²SCAN can choose the wrong magnetic order, or give one to a crystal that really has none."], "caution": "The crystal's structure or ground state is in some doubt; see the notes after the results.", "values": {"electron_mass_mₑ": 0.84, "electron_masses_by_direction_mₑ": {"along a": 0.61, "along b": 0.73, "along c": 1.8}, "electron_density_of_states_mass_mₑ": 1.3, "effective_density_of_conduction_states_at_300_K_per_cm3": 3.9e+19, "distance_to_the_next_conduction_band_of_its_spin_eV": 0.0, "hole_mass_mₑ": 1.4, "hole_masses_by_direction_mₑ": {"along a": 0.55, "along c": 4.2, "along b": 14}, "hole_density_of_states_mass_mₑ": 4.7, "effective_density_of_valence_states_at_300_K_per_cm3": 2.6e+20, "distance_to_the_next_valence_band_of_its_spin_eV": 0.0}, "structure": {"cell": {"a": 7.103, "b": 7.195, "c": 10.174}, "sites": [["Mg", "4c", 0.25, 0.25, 0.25], ["Al", "4e", 0, 0.25, 0.6363], ["Cr", "4a", 0, 0, 0], ["S", "8h", 0, 0.0055, 0.2375], ["S", "8i", 0.2357, 0.25, 0.9989]], "relaxed_in": "r²SCAN", "starting_structure": "a calculated one from the Alexandria database"}, "ground_state": {"method": "r²SCAN", "program": "dft", "energy_above_hull_meV_per_atom": 35, "magnetic_order": "antiferromagnetic"}, "notes_on_the_results": {"notes": ["Two bands of one spin meet at the valence top, to within 5 meV.", "The magnetic cell is twice as large as the crystal's primitive cell. That folds the bands, so the next band can be the same one, brought from another wavevector.", "The remaining notes are on the crystal's structure and ground state.", "Another structure of this formula, one from the Materials Project in space group Imma too but with its atoms arranged differently, lies 29 meV per atom below the crystal.", "Without a U, the gap in r²SCAN of a compound with moments on an open d shell can be several times too narrow."]}, "run_times": {"this_property": ["r²SCAN single point with band energies, 7 runs (28 atoms, 72 k-points, spin-polarised): from 13 s (bands at 2 k-points) to 72 s (bands at 320 k-points) on 16 vCPUs (AMD EPYC), summing to 5.8 min.", "BoltzTraP2, band interpolation and Boltzmann transport (28 atoms, 18 bands, 566 irreducible k-points): 12 s on 4 vCPUs (Intel Xeon).", "Together these used 94 vCPU-minutes."]}}